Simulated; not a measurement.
{"formula": "NH4PO3", "space_group": "P2_12_12_1", "property": "refractive index and optical absorption", "method": {"name": "r²SCAN+rVV10 by independent particles, moved to HSE06's gap, without excitons, local fields, phonons or spin–orbit coupling", "program": "dft", "known_error": "In our tests on 54 crystals with direct gaps over 1.2 eV, it missed the refractive index measured below the gap by 3% on average, while Abbe numbers were about a quarter too high, and absorption near the edge was often only half the measured."}, "notes": ["Local fields would lower the index and the absorption most for light polarised perpendicular to its chains.", "The onsets share the error of HSE06's gap. In our tests on 19 crystals other than halides to which it gave over 6 eV, HSE06 missed the measured gap, mostly an edge of absorption, by 0.65 eV on average, and was usually too narrow.", "The remaining notes are on the crystal's structure and ground state.", "The gap in r²SCAN+rVV10 is typically 20 to 30% too narrow, by our tests."], "structure": {"cell": {"a": 4.222, "b": 6.513, "c": 11.66}, "sites": [["N", "4a", 0.1497, 0.1735, 0.1576], ["H", "4a", 0.0642, 0.1666, 0.0754], ["H", "4a", 0.0268, 0.7133, 0.2852], ["H", "4a", 0.167, 0.7224, 0.6587], ["H", "4a", 0.235, 0.0287, 0.1773], ["P", "4a", 0.0279, 0.3315, 0.5737], ["O", "4a", 0.1168, 0.0394, 0.9214], ["O", "4a", 0.1784, 0.2419, 0.6779], ["O", "4a", 0.2247, 0.6618, 0.9681]], "relaxed_in": "r²SCAN+rVV10", "starting_structure": "a calculated one from the Open Quantum Materials Database"}, "values": {"refractive_index_at_long_wavelengths": 1.54, "electronic_permittivity": 2.38, "refractive_index_at_589_nm": 1.55, "refractive_index_at_589_nm_by_polarisation": {"along a": 1.53, "along b": 1.57, "along c": 1.55}, "birefringence_at_long_wavelengths": 0.032, "birefringence_at_589_nm": 0.033, "abbe_number": 84, "onset_of_direct_absorption_at_1_per_μm_eV": 7.91, "onset_above_band_gap_eV": 0.53, "onset_of_direct_absorption_at_10_per_μm_eV": 9.04, "direct_absorption_at_589_nm_per_μm": 0, "efficiency_of_an_ideal_solar_cell_0.5_μm_thick_by_direct_absorption_percent": 0.0}, "measured": ["Measured on NH4PO3 (monoclinic): refractive index 1.505 (single crystal, at 589 nm, greatest principal value).", "Measured on NH4PO3 (monoclinic): refractive index 1.49 (single crystal, at 589 nm, least principal value)."], "ground_state": {"method": "r²SCAN+rVV10", "program": "dft", "energy_above_hull_meV_per_atom": 0, "magnetic_order": "none"}, "notes_on_the_results": {"notes": ["Every transition is moved up by 1.31 eV, which makes the least direct gap 7.44 eV, as in HSE06. The band gap in HSE06 is 7.39 eV, and without phonons nothing is absorbed between the two.", "The transition across r²SCAN+rVV10's least direct gap, at Γ, is weak: its Kane energy 2|p|²/m is 0.11 eV, as a mean over polarisations (0.00 along a, 0.34 along b and 0.00 along c). The first transition at that point whose mean Kane energy is 1 eV or more lies 1.02 eV higher.", "Direct absorption that is under 1 per μm, but can still matter in a thick piece, begins at the least direct gap of 7.44 eV.", "Some polarisation reaches 1 per μm at 7.86 eV, and at 8.13 eV all of them do, a spread of 0.27 eV. By axis, it is first reached at 7.86 eV along a, 8.13 eV along b and 8.05 eV along c.", "Up to 14 eV, the mean ε₂, smoothed by 0.1 eV, has a peak of 3.1 at 11.1 eV."]}, "run_times": {"this_property": ["HSE06 single point with band energies (36 atoms, 30 k-points, bands at 7 k-points): 39 s on 16 vCPUs (Intel Xeon).", "r²SCAN+rVV10 single point with independent-particle optics (36 atoms, 60 k-points, 30-point k-mesh for the optics, 151 bands, k·p interpolation between the k-points): 49 s on 16 vCPUs (Intel Xeon).", "r²SCAN+rVV10 single point with independent-particle optics (36 atoms, 60 k-points, 1 k-point for the optics, 61 empty bands): 14 s on 16 vCPUs (Intel Xeon).", "Together these used 27 vCPU-minutes."]}}